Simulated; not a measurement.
{"formula": "Sr3YTi2O9", "space_group": "P-3m1", "property": "electric field gradients and quadrupole couplings", "method": {"name": "r²SCAN", "program": "dft", "known_error": "In our tests on 74 crystals, none a known magnet or with a U, 83 quadrupole couplings lay typically 10% from the measured ones, but small ones can be far off, and in four salts with nearly degenerate d orbitals Fe's Mössbauer splittings were mostly 1.6 to 3 times too large."}, "notes": ["The gradients are for atoms at rest. Vzz is the tensor's principal value of largest size. A coupling is the size of eQVzz/h, for the isotope's tabulated quadrupole moment Q (Stone, IAEA, INDC(NDS)-0833, 2021). A site's number counts its element's sites in the structure's order.", "The gradients are those of the magnetic state, whose order, uneven filling of the orbitals or slight distortion can give a site a gradient or an asymmetry that the structure's symmetry forbids. Where it makes a site's atoms differ, the largest is given. An NQR line leaves out the hyperfine field of that order, which would split it.", "The remaining notes are on the crystal's structure and ground state.", "r²SCAN can give a metal moments that are too large, or that the real one lacks, and can choose the wrong order."], "caution": "Some of these results are doubtful; see the notes after them.", "values": {"sites": {"Sr1": {"Vzz_1e21_V_per_m2": -0.23, "asymmetry": 0.0, "isotope": "87Sr", "quadrupole_coupling_size_MHz": 1.69, "highest_NQR_line_MHz": 0.282}, "Sr2": {"Vzz_1e21_V_per_m2": 1.47, "asymmetry": 0.0, "isotope": "87Sr", "quadrupole_coupling_size_MHz": 10.9, "highest_NQR_line_MHz": 1.81}, "Y": {"Vzz_1e21_V_per_m2": -6.77, "asymmetry": 0.0}, "Ti": {"Vzz_1e21_V_per_m2": 0.89, "asymmetry": 0.0, "Vzz_axis": "along c", "isotope": "49Ti", "quadrupole_coupling_size_MHz": 5.33, "highest_NQR_line_MHz": 1.14}, "O1": {"Vzz_1e21_V_per_m2": -1.63, "asymmetry": 0.86, "isotope": "17O", "quadrupole_coupling_size_MHz": 1.01, "highest_NQR_line_MHz": 0.273}, "O2": {"Vzz_1e21_V_per_m2": -2.53, "asymmetry": 0.06, "isotope": "17O", "quadrupole_coupling_size_MHz": 1.56, "highest_NQR_line_MHz": 0.469}}}, "structure": {"cell": {"a": 5.701, "c": 7.176}, "sites": [["Sr", "1a", 0, 0, 0], ["Sr", "2d", "1/3", "2/3", 0.2968], ["Y", "1b", 0, 0, 0.5], ["Ti", "2d", "1/3", "2/3", 0.8311], ["O", "3e", 0.5, 0, 0], ["O", "6i", 0.1736, 0.8264, 0.6897]], "relaxed_in": "r²SCAN", "starting_structure": "a calculated one from the Alexandria database"}, "ground_state": {"method": "r²SCAN", "program": "dft", "energy_above_hull_meV_per_atom": 104, "magnetic_order": "ferromagnetic", "kind_of_order_is_decided_in_this_method": false}, "notes_on_the_results": {"notes": ["At Sr1, Sr2, Y, O1 and O2, a coarser mesh of k-points may change the gradient by up to a quarter, or by 0.04 × 10²¹ V/m² where it is small.", "Where the asymmetry is near 1, Vzz's sign and axis say little.", "The remaining notes are on the crystal's structure and ground state.", "The magnetic order is undecided, since the lowest states are too close to rank with confidence.", "The ground state's Fermi level lies about 0.3 eV below a gap of about 3.0 eV, with 1 hole between them for every 15 atoms. The crystal's carriers and moments are those of holes in its anions' p bands. A functional without exact exchange spreads such holes too far, and so can a hybrid on the same symmetric structure. A real crystal would probably trap them, on single anions or in bonds between two, and not be a magnetic metal."]}, "run_times": {"this_property": ["r²SCAN single point with electric field gradients, 2 runs (15 atoms, spin-polarised): 14 s (525 k-points) and 40 s (972 k-points) on 16 vCPUs."]}}